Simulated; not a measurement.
{"formula": "Ba4GeN4", "space_group": "P-1", "property": "elastic stiffness", "method": {"name": "r²SCAN, from the stresses under strains of about 1% with the atoms relaxed, at 0 K", "program": "dft", "known_error": "In our tests of r²SCAN on semiconductors and insulators without moments, the bulk modulus was typically 6% from the measured one (167 crystals), and the shear modulus 4%, mostly too high (57)."}, "notes": ["The constants are the independent ones, in Voigt's notation, with x along a and y in the plane of a and b.", "The first three moduli are a polycrystal's, as Hill's means of Reuss's and Voigt's bounds, and they give the sound speeds and the Debye temperature. The hydrostatic bulk modulus is a single crystal's, in the limit of zero pressure. The minimum conductivity is Cahill's estimate of what vibrations alone would carry in the same solid fully disordered, at high temperature, and isn't the crystal's.", "An elastically stable crystal can still have unstable vibrations.", "The remaining notes are on the crystal's structure and ground state.", "The gap in r²SCAN is typically 20 to 30% too narrow, by our tests."], "values": {"bulk_modulus_GPa": 56.6, "shear_modulus_GPa": 20.2, "young_modulus_GPa": 54.1, "poisson_ratio": 0.34, "elastically_stable": true, "elastic_constants_GPa": {"C11": 79.6, "C12": 34.2, "C13": 44.4, "C22": 93.6, "C23": 45.0, "C33": 102, "C44": 18.7, "C55": 24.0, "C66": 18.3, "C14": -4.9, "C15": 13.7, "C16": -4.0, "C24": 1.2, "C25": 0.0, "C26": -2.1, "C34": 2.9, "C35": -10.7, "C36": -3.8, "C45": 0.7, "C46": 1.8, "C56": -0.2}, "density_g_per_cm3": 6.01, "hydrostatic_bulk_modulus_GPa": 55.1, "bulk_modulus_bounds_GPa": [55.1, 58.0], "shear_modulus_bounds_GPa": [18.1, 22.3], "universal_anisotropy_index": 1.2, "bulk_over_shear_modulus": 2.8, "young_moduli_along_x_y_z_GPa": [41.2, 70.1, 53.6], "linear_compressibilities_along_x_y_z_per_TPa": [9.48, 5.98, 2.67], "longitudinal_sound_speed_km_per_s": 3.73, "transverse_sound_speed_km_per_s": 1.83, "mean_sound_speed_km_per_s": 2.06, "debye_temperature_K": 223, "minimum_lattice_thermal_conductivity_W_per_m_K": 0.54}, "structure": {"cell": {"a": 6.911, "b": 6.92, "c": 9.091, "alpha": 83.85, "beta": 74.11, "gamma": 63.63}, "sites": [["Ba", "2i", 0.0199, 0.2275, 0.0572], ["Ba", "2i", 0.1118, 0.3318, 0.633], ["Ba", "2i", 0.2702, 0.7974, 0.5438], ["Ba", "2i", 0.4233, 0.7399, 0.1312], ["Ge", "2i", 0.3626, 0.2669, 0.2447], ["N", "2i", 0.1441, 0.1651, 0.3477], ["N", "2i", 0.2312, 0.4601, 0.0888], ["N", "2i", 0.3434, 0.9515, 0.835], ["N", "2i", 0.3446, 0.4717, 0.3812]], "relaxed_in": "r²SCAN", "starting_structure": "a calculated one from the Materials Project"}, "ground_state": {"method": "r²SCAN", "program": "dft", "energy_above_hull_meV_per_atom": 44, "magnetic_order": "none"}, "run_times": {"this_property": ["r²SCAN relaxation in a fixed cell for the elastic constants, 13 runs (18 atoms, 60 k-points): from 15 s (3 steps) to 27 s (5 steps) on 16 vCPUs (AMD EPYC), summing to 5.2 min."]}}